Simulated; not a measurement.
{"material": "amorphous SiO₂/largely crystalline HfO₂ with an oxide layer of C, at 3.6×10¹⁴ cations/cm²", "family": "thinner and thicker dipole layers between amorphous silica and largely crystalline hafnia", "design": {"dopant": "C", "codopant": null, "share": 50, "cations": 4}, "added_cations_1e14_per_cm2": {"C": 3.63}, "method": "Learned potentials made this structure. NEP89 quenched the two films, and PET-MAD relaxed them, and then, with every mass set to 25 u, melted the middle of the stack at 5000 K, held it at 3200 K for 4.5 ps, cooled it to 1400 K in 9 ps and then to 100 K, and relaxed it. r²SCAN at 500 eV (PAW, Γ point, dipole correction) then relaxed it for up to 12 steps, towards 0.12 eV/Å. Atoms tagged 0 stayed where the potentials put them, and those tagged 2 moved as one body. The undoped stacks' and crystalline oxides' values were calculated beforehand in the DFT code, with the same PAW files. A threshold shift is the vacuum step of a blank, which is the same stack with a layer of HfO₂, less this stack's. In trials with C alone, at eight cations a cell, no chain of bonds joined the silica to the hafnia in 12 of 16 cells. The shift of such a cell is that of two separate faces with the oxide between them, and not of a bonded gate stack. About half of the carbon was free CO₂. The blank's layer has as many cations as this one. What HSE06 adds to the blank is taken from a blank with eight. No cell was tested for whether bonds still join the silica to the hafnia.", "check_against_measurements": "At this dose the method failed its check. With La, Al and Y, mean shifts from the blank were 0.165 V off, where predicting no shift gives 0.166, though the three came out in the measured order. From the stack with no layer, which wasn't the check's zero, they were 0.05 V off. The measured values were interpolated or scaled from other doses, and the other elements and quantities are unchecked at this one. No measured shift was compared for C.", "limits": "There is no silicon channel, gate metal or fixed charge, and the layer was put at the interface by hand. The potentials have no explicit long-range electrostatics. PET-MAD's energies favour large dipoles more than r²SCAN's do, so it probably exaggerates differences between layers. The slab's free faces can set its gap. The melt's height is fixed by an assumed volume for each oxide, which the added thickness mostly repeats.", "note": "This is one small glass. Its step scatters from glass to glass by 0.6 to 1.2 V, depending on the layer, so only the mean of many is a prediction. A state's shares are as the DFT code divides it among the atoms, and another division would give other shares.", "zero_of_the_shifts": "The blank only adds HfO₂ to HfO₂, which should shift nothing, yet its vacuum step lies 0.21 ± 0.05 V from that of the stack with no layer, for an unknown cause. So the zero of these shifts is unsure by about that much, and those from the blank were mostly more negative than the measured ones.", "r2SCAN": {"vacuum_step_hafnia_less_silica_eV": -2.521, "slab_gap_eV": 3.493, "highest_filled_state_shares": {"Si": 0.01, "O": 0.93, "Hf": 0.02, "C": 0.05}, "lowest_empty_state_shares": {"Si": 0.0, "O": 0.39, "Hf": 0.61, "C": 0.0}, "threshold_shift_V": 1.08, "largest_force_left_eV_per_angstrom": 1.9, "dopants": {"C": {"effective_coordination_number": 2.14, "oxygen_bond_angstrom": 1.192, "share_of_its_oxygens_on_Si": 0.11, "share_of_its_oxygens_on_Hf": 0.33}}, "Si_O_Si_bridges": 45, "oxygens_on_one_Si": 6, "O_O_bonds": 0}, "structure_from_the_learned_potentials": {"cell_angstrom": [10.5, 10.5, 29.0], "elements": "Si Si Si O O Si O Si O O O O O Si O Si O Si O O O Si O O Si O O O O O Si Si Si O Si Si O Si O O O O Si O Si O O O O O Si Si O O O Si Si O O O Si O O Si O O O O O O O O O O Hf O Hf Hf Hf O O Hf O O O O O O Hf Hf O Hf Hf O O Hf Hf O O Hf Hf Hf O O O Hf O Hf O Hf Hf O O O O O Hf O O Hf O O O O O O O O O O Hf O O O O O Hf O O Hf O O O Hf C C O O O O O C O O C O", "tags": "011111111000010101011101111100100011001111100111110000000001000010010111211122221121122112212122121221212111221211121122111121211211222121222221111111111111", "positions_angstrom": [[6.223, 4.49, 6.782], [6.174, 4.339, 9.85], [8.39, 2.545, 10.661], [4.077, 3.078, 12.515], [6.397, 7.534, 13.855], [1.366, 5.684, 10.825], [1.108, 4.867, 9.462], [0.72, 9.983, 14.601], [9.953, 9.173, 15.071], [4.187, 0.811, 6.131], [7.568, 8.087, 6.233], [6.368, 3.982, 8.31], [7.666, 4.291, 6.034], [5.309, 7.296, 12.713], [9.73, 7.758, 7.714], [4.508, 1.539, 12.225], [4.166, 2.169, 8.326], [7.349, 0.644, 12.399], [9.373, 4.705, 7.968], [8.515, 1.736, 12.057], [4.27, 3.293, 19.159], [3.023, 9.493, 12.797], [4.89, 8.663, 6.586], [1.869, 9.126, 13.868], [9.565, 7.304, 11.832], [6.973, 5.692, 10.027], [8.365, 7.562, 10.764], [7.041, 10.349, 11.008], [3.679, 10.112, 8.425], [10.27, 10.38, 7.442], [7.495, 0.153, 9.48], [9.988, 9.17, 8.456], [6.169, 7.696, 7.042], [6.127, 0.39, 8.607], [6.907, 7.278, 10.131], [3.989, 4.568, 11.854], [9.416, 6.224, 5.685], [9.2, 7.764, 6.18], [9.618, 3.504, 10.324], [2.427, 4.922, 11.764], [4.074, 8.302, 13.012], [2.485, 9.535, 11.266], [1.409, 8.578, 10.561], [8.571, 9.499, 9.133], [10.389, 3.931, 8.981], [5.772, 7.682, 11.203], [8.341, 1.526, 9.403], [6.934, 3.25, 10.762], [0.086, 8.546, 11.505], [7.791, 10.184, 13.568], [9.216, 4.729, 6.338], [3.746, 9.859, 6.805], [6.428, 7.874, 8.666], [5.076, 3.48, 6.176], [2.205, 9.547, 6.264], [0.645, 10.102, 6.109], [0.906, 2.618, 6.439], [0.977, 9.071, 9.076], [0.717, 1.18, 5.637], [4.65, 4.472, 10.367], [3.995, 2.358, 6.705], [5.842, 6.102, 6.744], [2.51, 2.918, 6.313], [4.596, 0.791, 9.088], [4.453, 1.101, 10.657], [0.59, 2.769, 8.059], [10.373, 3.712, 5.762], [2.051, 7.101, 10.438], [10.183, 8.895, 5.414], [6.374, 3.636, 17.876], [5.996, 1.407, 12.828], [4.772, 5.722, 12.712], [9.786, 4.643, 21.764], [4.431, 0.901, 19.928], [8.076, 4.72, 18.327], [4.509, 8.289, 19.086], [1.037, 0.508, 22.057], [6.286, 8.416, 23.154], [2.782, 3.17, 23.156], [6.286, 9.89, 21.765], [8.054, 3.253, 19.683], [9.728, 2.009, 19.53], [6.286, 1.918, 21.572], [8.067, 5.995, 19.945], [4.673, 5.902, 19.899], [4.534, 1.873, 23.529], [1.036, 1.878, 23.53], [1.387, 0.278, 15.87], [6.143, 2.092, 19.362], [9.786, 3.172, 23.157], [2.787, 9.893, 21.771], [9.893, 7.365, 19.478], [6.283, 3.169, 23.156], [8.089, 8.486, 19.171], [1.036, 7.126, 23.53], [9.789, 8.421, 23.158], [7.937, 10.139, 17.924], [2.786, 1.92, 21.571], [9.873, 5.94, 18.052], [4.536, 0.506, 22.056], [4.534, 5.755, 22.05], [8.049, 8.538, 14.528], [6.289, 7.167, 21.567], [6.449, 6.134, 17.974], [8.032, 1.874, 23.528], [0.45, 1.788, 16.617], [0.079, 5.271, 15.11], [2.686, 1.96, 19.523], [8.037, 7.124, 23.523], [1.035, 5.76, 22.054], [6.258, 7.42, 19.482], [1.032, 4.32, 23.583], [7.574, 8.954, 16.442], [1.027, 3.352, 19.909], [1.036, 5.988, 19.987], [4.534, 4.315, 23.578], [1.001, 4.61, 18.427], [2.756, 5.72, 18.05], [9.792, 1.923, 21.573], [2.787, 8.419, 23.156], [9.853, 3.405, 17.808], [6.403, 0.82, 17.908], [4.552, 6.29, 16.059], [0.369, 0.674, 13.469], [8.034, 4.316, 23.579], [10.359, 2.385, 14.849], [9.788, 9.893, 21.77], [1.943, 2.726, 17.607], [10.44, 5.957, 11.542], [6.285, 4.64, 21.764], [2.77, 7.324, 19.438], [1.025, 0.806, 19.876], [4.537, 7.122, 23.523], [2.785, 7.17, 21.57], [9.797, 7.172, 21.57], [1.09, 8.325, 19.056], [8.035, 5.755, 22.052], [4.2, 3.667, 16.093], [2.783, 4.643, 21.768], [8.036, 0.505, 22.057], [4.538, 9.563, 23.581], [8.035, 9.565, 23.582], [1.038, 9.569, 23.586], [4.758, 4.924, 18.098], [9.484, 5.167, 15.432], [0.318, 1.996, 13.62], [8.099, 0.716, 19.922], [4.372, 1.393, 15.71], [9.606, 0.797, 17.75], [0.649, 2.781, 12.788], [2.635, 6.252, 14.76], [3.592, 6.282, 15.386], [9.061, 7.261, 13.334], [8.385, 5.061, 15.829], [4.296, 2.517, 15.893], [3.588, 0.494, 13.054]]}, "structure_after_r2SCAN": {"cell_angstrom": [10.5, 10.5, 29.0], "elements": "Si Si Si O O Si O Si O O O O O Si O Si O Si O O O Si O O Si O O O O O Si Si Si O Si Si O Si O O O O Si O Si O O O O O Si Si O O O Si Si O O O Si O O Si O O O O O O O O O O Hf O Hf Hf Hf O O Hf O O O O O O Hf Hf O Hf Hf O O Hf Hf O O Hf Hf Hf O O O Hf O Hf O Hf Hf O O O O O Hf O O Hf O O O O O O O O O O Hf O O O O O Hf O O Hf O O O Hf C C O O O O O C O O C O", "tags": "011111111000010101011101111100100011001111100111110000000001000010010111211122221121122112212122121221212111221211121122111121211211222121222221111111111111", "positions_angstrom": [[6.223, 4.49, 6.782], [6.164, 4.343, 9.848], [8.388, 2.541, 10.67], [4.034, 3.082, 12.5], [6.384, 7.544, 13.82], [1.312, 5.707, 10.86], [1.051, 4.931, 9.475], [0.731, 10.106, 14.697], [9.781, 9.638, 15.289], [4.187, 0.811, 6.131], [7.568, 8.087, 6.233], [6.368, 3.982, 8.31], [7.666, 4.291, 6.034], [5.226, 7.304, 12.718], [9.73, 7.758, 7.714], [4.474, 1.548, 12.219], [4.166, 2.169, 8.326], [7.302, 0.639, 12.404], [9.373, 4.705, 7.968], [8.488, 1.711, 12.063], [3.619, 2.178, 19.794], [2.971, 9.518, 12.817], [4.89, 8.663, 6.586], [1.726, 9.182, 13.833], [9.546, 7.39, 11.849], [6.939, 5.708, 10.05], [8.263, 7.589, 10.879], [7.036, 10.328, 11.018], [3.679, 10.112, 8.425], [10.27, 10.38, 7.442], [7.49, 0.148, 9.484], [9.988, 9.17, 8.456], [6.169, 7.696, 7.042], [6.127, 0.39, 8.607], [6.838, 7.289, 10.155], [3.947, 4.571, 11.841], [9.416, 6.224, 5.685], [9.2, 7.764, 6.18], [9.64, 3.478, 10.338], [2.37, 4.89, 11.756], [4.006, 8.321, 13.08], [2.458, 9.566, 11.284], [1.393, 8.61, 10.562], [8.571, 9.499, 9.133], [10.389, 3.931, 8.981], [5.666, 7.69, 11.198], [8.334, 1.52, 9.42], [6.943, 3.268, 10.763], [0.033, 8.623, 11.448], [7.67, 10.214, 13.642], [9.216, 4.729, 6.338], [3.746, 9.859, 6.805], [6.428, 7.874, 8.666], [5.076, 3.48, 6.176], [2.205, 9.547, 6.264], [0.645, 10.102, 6.109], [0.906, 2.618, 6.439], [0.977, 9.071, 9.076], [0.717, 1.18, 5.637], [4.636, 4.473, 10.371], [3.995, 2.358, 6.705], [5.842, 6.102, 6.744], [2.51, 2.918, 6.313], [4.596, 0.791, 9.088], [4.44, 1.092, 10.66], [0.59, 2.769, 8.059], [10.373, 3.712, 5.762], [2.018, 7.125, 10.528], [10.183, 8.895, 5.414], [5.73, 2.506, 18.514], [5.961, 1.427, 12.82], [4.703, 5.734, 12.718], [9.149, 3.557, 22.361], [3.806, -0.217, 20.526], [7.422, 3.608, 18.937], [3.83, 7.158, 19.655], [0.4, -0.578, 22.654], [5.649, 7.331, 23.751], [2.145, 2.084, 23.753], [5.649, 8.805, 22.362], [7.431, 2.153, 20.292], [9.117, 0.889, 20.09], [5.648, 0.832, 22.168], [7.418, 4.93, 20.54], [4.008, 4.792, 20.504], [3.897, 0.788, 24.126], [0.399, 0.793, 24.126], [1.473, 0.078, 16.092], [5.551, 0.938, 19.943], [9.148, 2.086, 23.754], [2.15, 8.807, 22.368], [9.241, 6.264, 20.045], [5.646, 2.083, 23.753], [7.432, 7.352, 19.547], [0.399, 6.041, 24.127], [9.152, 7.335, 23.755], [7.406, 9.072, 18.37], [2.149, 0.835, 22.168], [9.228, 4.851, 18.652], [3.898, -0.579, 22.653], [3.896, 4.669, 22.647], [7.971, 8.551, 14.561], [5.652, 6.081, 22.164], [5.75, 5.01, 18.579], [7.394, 0.788, 24.124], [-0.167, 0.77, 17.043], [-1.176, 4.965, 15.486], [2.05, 0.841, 20.111], [7.4, 6.038, 24.12], [0.398, 4.674, 22.65], [5.585, 6.313, 20.06], [0.395, 3.235, 24.18], [7.53, 8.4, 16.573], [0.374, 2.259, 20.554], [0.39, 4.901, 20.587], [3.897, 3.229, 24.174], [0.339, 3.484, 19.045], [2.101, 4.602, 18.632], [9.155, 0.837, 22.17], [2.149, 7.333, 23.753], [9.194, 2.324, 18.416], [5.825, -0.308, 18.468], [3.935, 5.146, 16.521], [0.552, 1.015, 13.797], [7.397, 3.23, 24.176], [9.99, 2.03, 15.53], [9.151, 8.807, 22.366], [1.227, 1.616, 18.282], [10.39, 6.017, 11.591], [5.648, 3.554, 22.361], [2.133, 6.213, 20.012], [0.396, -0.31, 20.511], [3.9, 6.036, 24.12], [2.147, 6.084, 22.166], [9.159, 6.087, 22.167], [0.446, 7.209, 19.61], [7.397, 4.669, 22.649], [3.578, 2.471, 16.731], [2.145, 3.557, 22.365], [7.398, -0.581, 22.653], [3.901, 8.478, 24.178], [7.397, 8.479, 24.179], [0.401, 8.483, 24.183], [4.079, 3.761, 18.686], [8.409, 4.553, 16.018], [0.051, 2.164, 14.291], [7.481, -0.37, 20.509], [4.391, 0.395, 15.994], [9.079, -0.288, 18.316], [0.113, 3.22, 13.74], [2.225, 5.741, 15.039], [3.075, 5.442, 15.77], [9.181, 7.51, 13.422], [7.459, 4.134, 16.567], [3.982, 1.415, 16.366], [3.556, 0.51, 13.079]]}, "run_times": ["melt and quench of 2 cells with the learned potential PET-MAD, 64 runs (156 atoms): 2,138 to 4,787 s each on 4 vCPUs (AMD EPYC, Intel Xeon).", "r²SCAN relaxation, 121 runs (156 atoms): 128 to 679 s each on 16 vCPUs (AMD EPYC, Intel Xeon).", "HSE06 single point, 3 runs (156 atoms): 426 to 552 s each on 16 vCPUs (AMD EPYC)."]}